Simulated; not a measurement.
{"formula": "Li2ZrF6", "space_group": "P-31m", "property": "the phonon spectrum, its stability, and the vibrational entropy and zero-point energy", "method": {"name": "harmonic phonons, starting from the crystal as relaxed in r²SCAN", "program": "dft", "settings": {"functional": "PBEsol"}, "run_in": "PBEsol", "as_run": ["The crystal was first relaxed again in that method, from 10.95 to 11.06 Å³ per atom.", "The LO–TO splitting is from Born charges and ε∞ found by perturbation theory with PBEsol."], "by_quantity": ["standard entropy: PBEsol, harmonic, at 298 K, on the crystal relaxed again in that", "heat capacity: PBEsol, harmonic, at constant volume, at 298 K, on the crystal relaxed again in that", "highest phonon at Γ without LO–TO splitting: PBEsol, harmonic, on the crystal relaxed again in that"], "in_general": "Force constants come from frozen waves, after relaxing the crystal again if the functional is another, and the LO–TO splitting from Born charges. Anharmonicity is left out, so a structure that heat keeps stable can have imaginary modes. Soft modes depend strongly on the cell, and therefore on the functional. Nine in ten simple crystals' entropies lie within 6% of measured ones (76 tests; CRC Handbook; Robie and Hemingway, 1995). The DFT code gives the forces and Born charges. Our own scripts find the force constants and frequencies at the calculated wavevectors. phonopy interpolates between them, and the scripts sum over its modes."}, "notes": ["Harmonic phonons with PBEsol, by frozen waves at 8 distinct wavevectors, interpolated by phonopy from a superlattice that is at least 13 Å across. The crystal was first relaxed again in that method, from 10.95 to 11.06 Å³ per atom. The LO–TO splitting is from Born charges and ε∞ found by perturbation theory with PBEsol.", "Dispersion: every mode's frequency in cm⁻¹ along three lines from Γ, in the reciprocal axes of the conventional cell, up to the wave that doubles the primitive cell. A point with * is interpolated. At ζ = 0 the modes have the field of a long wave along that line."], "values": {"has_no_imaginary_phonon_by_PBEsol": true, "lowest_optical_phonon_at_Γ_(negative_if_imaginary)_by_PBEsol_in_cm⁻¹": 161, "highest_phonon_at_Γ_without_the_LO_shift_by_PBEsol_in_cm⁻¹": 571, "lowest_phonon_among_the_waves_that_double_the_cell_(negative_if_imaginary)_by_PBEsol_in_cm⁻¹": 78, "most_imaginary_phonon_(negative_or_0_if_there_is_none)_by_PBEsol_in_cm⁻¹": 0, "top_of_the_phonon_spectrum_by_PBEsol_in_cm⁻¹": 620, "mean_phonon_frequency_by_PBEsol_in_cm⁻¹": 286, "ratio_of_the_lowest_phonon_gap's_upper_edge_to_its_lower_(1_if_there_is_no_gap)_by_PBEsol": 1, "zero-point_energy_by_PBEsol_in_meV_per_atom": 53.2, "vibrational_entropy_at_298_K_by_PBEsol_in_J/(K·mol_of_atoms)": 22.6, "harmonic_heat_capacity_at_298_K_by_PBEsol_in_J/(K·mol_of_atoms)": 20.9}, "structure": {"cell": {"a": 4.951, "c": 4.642}, "sites": [["Li", "2c", "1/3", "2/3", 0], ["Zr", "1b", 0, 0, 0.5], ["F", "6k", 0.3304, 0, 0.2431]], "relaxed_in": "r²SCAN", "starting_structure": "a measured one from the Crystallography Open Database"}, "notes_on_the_results": {"notes": ["Structure in PBEsol: {\"group\": \"P-31m\", \"cell\": {\"a\": 4.978, \"c\": 4.638}, \"sites\": [[\"Li\", \"2c\", \"1/3\", \"2/3\", 0], [\"Zr\", \"1b\", 0, 0, 0.5], [\"F\", \"6k\", 0.328, 0, 0.244]]} Neighbours: Li has 6 F at 2.02 Å [LiF₆ octahedron]. Zr has 6 F at 2.02 Å [ZrF₆ octahedron]. F has 1 Zr at 2.02 Å and 2 Li at 2.02 Å. The shortest Li–Li distance is 2.87 Å and Li–Zr 3.69 Å.", "Stability: no mode is imaginary at the wavevectors that were calculated, and the interpolation finds none between them, though it can miss a weak instability to a uniform strain.", "At Γ the optical modes are at 161 (×2), 162, 172 (×2), 194, 228 (×2), 239 (×2), 255, 258, 288, 295 (×2), 316, 367 (×2), 445 (×2), 473 (×2), 487 and 571 cm⁻¹. That is without the field of a longitudinal wave, with which the highest is 620 cm⁻¹. No mode elsewhere is higher.", "On the zone's boundary, where a wave doubles the cell, the lowest mode at each point is 78 cm⁻¹ at L, 86 cm⁻¹ at M and 97 cm⁻¹ at A. The softest has 66% of its kinetic energy on Zr and 26% on F, and moves the atoms mostly perpendicular to c. Zr moves furthest.", "The spectrum has no gap wider than 6 cm⁻¹.", "The mean frequency is 286 cm⁻¹. By element it is 329 for Li, 228 for Zr and 281 for F. At 298 K the root-mean-square displacement along one axis, averaged over all directions, is 0.127 Å for Li, 0.080 Å for Zr and 0.110 Å for F.", "The zero-point energy is 53.2 meV per atom, and the vibrational free energy, with it, is 22 meV per atom at 298 K, −76 at 600 K and −263 at 1000 K. At 298 K the entropy is 22.6 and the heat capacity at constant volume 20.9 J/(K·mol of atoms), which is 84% of 3R. These leave out anharmonicity and thermal expansion.", "Along (ζ, 0, 0), ζ = 0: 0 (×3), 161 (×2), 162, 172, 189, 194, 228, 231, 239 (×2), 255, 258, 288, 295, 316, 367 (×2), 374, 445, 473 (×2), 487, 571, 613; ζ = 1/4*: 53, 70, 92, 148, 159, 163, 170, 187, 200, 210, 218, 228, 237, 263, 268, 286, 289, 311, 334, 372, 397, 437, 466, 489, 500, 571, 599; ζ = 1/2: 86, 104, 118, 133, 138, 163, 169, 184, 197, 199, 226, 232, 239, 245, 282, 284, 286, 306, 318, 365, 403, 441, 451, 507, 515, 577, 583.", "Along (ζ, ζ, 0), ζ = 0: as above; ζ = 1/3*: 101 (×2), 113, 125, 133 (×2), 172, 186, 215 (×2), 225 (×2), 253 (×2), 265, 279, 293 (×2), 341 (×2), 407, 441 (×2), 497, 559 (×2), 581; ζ = 1/2: 86, 104, 118, 133, 138, 163, 169, 184, 197, 199, 226, 232, 239, 245, 282, 284, 286, 306, 318, 365, 403, 441, 451, 507, 515, 577, 583.", "Along (0, 0, ζ), ζ = 0: 0 (×3), 161 (×2), 172 (×2), 194, 199, 228 (×2), 239 (×2), 255, 258, 288, 295 (×2), 367 (×2), 444, 445 (×2), 473 (×2), 571, 620; ζ = 1/4*: 64 (×2), 94, 145 (×2), 160 (×2), 203, 207, 215 (×2), 249, 256, 259 (×2), 270, 295 (×2), 364 (×2), 436 (×2), 448, 479 (×2), 576, 612; ζ = 1/2: 97 (×2), 127 (×2), 141 (×2), 151, 210, 211 (×2), 219, 237, 247, 260, 266 (×2), 301 (×2), 355 (×2), 435 (×2), 450, 484 (×2), 584, 603."]}, "run_times": {"this_calculation": ["PBEsol single point, 37 runs: from 3 s (9 atoms, 5×5×5 k-mesh) to 23 s (27 atoms, 4×4×4 k-mesh) on 4 vCPUs (AMD EPYC), summing to 7.0 min.", "PBEsol single point, 19 runs (54 atoms, 32 k-points): 12 to 24 s each on 16 vCPUs, summing to 4.8 min.", "PBEsol relaxation (9 atoms, 5×5×5 k-mesh, 6 steps): 4 s on 4 vCPUs (AMD EPYC).", "PBEsol single point with band energies, 3 runs (9 atoms, 5×5×5 k-mesh): from 3 s (bands at 47 k-points) to 6 s (bands at 106 k-points) on 4 vCPUs (AMD EPYC), summing to 12 s.", "PBEsol DFPT permittivity and Born charges with their ground state (9 atoms, 5×5×5 k-mesh, 5×5×5 k-mesh for the density and further k-points of its own for the field's response): 4 s on 4 vCPUs (AMD EPYC).", "phonopy, phonon spectrum and thermal properties from given force constants (9 atoms): 3 s on 4 vCPUs (Intel Xeon).", "phonopy, phonon dispersion from given force constants (9 atoms): 1 s on 4 vCPUs (Intel Xeon).", "Together these used 1.8 vCPU-hours."]}}